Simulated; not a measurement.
{"fragment": "CH2CCHCCH2", "formula": "C5H5", "face": "NiSi(111)", "about": "Part of a network of reactions for the thermal atomic layer deposition of NiSi on itself. The slab was cut from the crystal at rev-vdW-DF2's lattice (a = 5.156, b = 3.364, c = 5.600 Å), and is 8.2 Å thick, with its lowest 57% of atoms held and Ni and Si outermost. In rev-vdW-DF2 it had the lowest surface energy, by only 1 to 3%, of 39 endings of 9 low-index faces that aren't polar, each in its smallest cell, at chemical potentials midway between those of the film's equilibria with its two neighbouring solids. In rev-vdW-DF2's tests of this slab with Cl, CO and an adatom, a finer k-mesh than the energies' moved an energy of adsorption by up to 0.01 eV (0.8%), a wider cell (where the site was the same) by 0.009 eV (0.7%), and more held layers by 0.03 eV (2.3%), where the percentages are of those energies' mean size.", "method": "Plane-wave PAW DFT. rev-vdW-DF2 made the structures and vibrations, from starts that learned potentials proposed, and r²SCAN+rVV10, optB88-vdW and RPBE are single points on those structures. optB88-vdW is close kin to rev-vdW-DF2, so their agreement shows little, and RPBE has no dispersion, so it binds large fragments too weakly. A star marks what is adsorbed. Each fragment is alone in its cell on a clean face, where a film that grows is crowded and rough. Energies are electronic, with no zero-point energy unless they say so. The slab is Ni42Si48, with its lowest 51 atoms held, in a cell of 1.16 nm² by 25 Å, with a dipole correction. Its k-mesh is 2×2 shifted for structures and 3×3 shifted for energies, which are extrapolated from a Gaussian smearing of 0.2 eV. Each energy had a search for lower electronic states. rev-vdW-DF2's also tested for a magnet, and the other methods have spin only where it found one. Free molecules and solids were relaxed in rev-vdW-DF2 too, in cells and meshes of their own, and each method has one cutoff for them and the slab. Atoms count as bonded within 1.22 times the sum of their covalent radii plus 0.1 Å, and hollows of different stacking aren't told apart. Wavenumbers are with the slab held still, so by the reduced mass the stretch of a bond to one of its atoms is too low, by up to about half where that atom is much the lighter.", "search": "The learned potential PET-MAD relaxed 112 starts, which were made by docking it at random sites. It then tried 96 changes to the lowest. Another learned potential relaxed 144 more starts. DFT relaxed 5 of the proposed structures.", "known_errors": ["Against 9 binding energies of H, O and small molecules on Ru, Rh and Ir, derived from measurements, the mean absolute error was 0.33 eV (29% of the mean size) in rev-vdW-DF2, 0.49 (43%) in r²SCAN+rVV10, 0.33 (29%) in optB88-vdW and 0.29 (25%) in RPBE. In rev-vdW-DF2, all of them were too strong. RPBE's error is mostly that of NH₃ and two alkanes, which it binds too weakly or not at all. In rev-vdW-DF2, 7 differences between them of over 0.2 eV (0.61 on average) were 25% off, and 100% had the right sign. So rev-vdW-DF2 missed our pass mark (0.2 eV and 25%, with differences under 50% off and 85% right in sign). Trends between faces are barely tested. No measured case had a halogen, a precursor or a large ligand, or was on Mo or a compound.", "A random 75 early fragments were searched again, about three times as hard and from another seed. In rev-vdW-DF2 that found a state over 0.1 eV lower (3% of a mean formation energy) in 6 of them, by at most 0.8 eV. The larger ones among them had had about 50 to 65 starts on PET-MAD, where later ones have 112."], "first_starts_that_became_something_else_on_PET-MAD": {"cyclo[C(CH2)C(CH2)CH]*": 2, "cyclo[CCH(CCH2)CH2]*": 1}, "formation_energy_eV": {"reaction": "5 CH4(g) → CH2CCHCCH2* + 7.5 H2(g)", "rev-vdW-DF2": 4.55, "r²SCAN+rVV10": 4.96, "optB88-vdW": 4.6, "RPBE": 6.19, "range": "1.64 eV, 32% of their mean size (0.41 eV without RPBE)", "signs": "agree"}, "in_rev-vdW-DF2": {"bonded": "C to 1 Si (×2); C to 1 Ni and 1 Si; C to 2 Si", "bonds_to_the_slab_Å": {"C1–Si(s)": [1.95], "C4–Si(s)": [1.93], "C4–Ni(s)": [2.16], "C7–Si(s)": [1.95, 1.97], "C8–Si(s)": [1.99]}, "own_bonds_Å": {"C1–C4": 1.53, "C4–C5": 1.4, "C5–C7": 1.47, "C7–C8": 1.55}, "bader_charge_e": -2.92, "bader_charges_e": {"C1": -0.59, "C4": -0.75, "C5": -0.03, "C7": -1.12, "C8": -0.57}, "work_function_eV": {"clean": 4.92, "with_it": 4.32}, "d_band_centre_of_the_bonded_atoms_when_clean_eV": -1.9, "largest_move_of_a_slab_atom_Å": 0.49, "poses_and_their_eV_above_it_on_the_structures_mesh": [["C to 1 Si (×2); C to 1 Ni and 1 Si; C to 2 Si", 0.0], ["C to 1 Si (×4); C to 2 Si", 0.18], ["C to 1 Si (×2); C to 1 Ni and 1 Si (×2); C to 1 Ni", 0.26], ["C to 1 Si (×3); C to 2 Si", 0.35], ["C to 1 Si (×2); C to 1 Ni; C to 1 Ni and 1 Si", 0.4]], "structure_Å": "C1 0.00 0.00 1.72; H2 -0.08 -0.89 2.36; H3 -0.33 0.90 2.27; C4 1.38 0.18 1.07; C5 2.36 1.04 1.59; H6 2.12 1.58 2.52; C7 3.64 1.36 0.95; C8 4.73 2.23 1.61; H9 4.29 3.12 2.09; H10 5.33 1.68 2.36; Si(s) -0.85 -0.20 -0.02; Si(s) 1.59 -1.07 -0.38; Ni(s) 0.78 1.43 -0.58; Si(s) 2.94 2.49 -0.50; Si(s) 4.51 0.09 -0.26; Si(s) 5.90 2.79 0.09"}, "run_times": ["a search for a fragment's poses with the learned potential PET-MAD (100 atoms): 655 s on 16 vCPUs (AMD EPYC).", "relaxations with a learned potential, and not DFT (100 atoms): 28 s on one shared H100.", "rev-vdW-DF2 relaxation of a slab, 6 runs (90 to 100 atoms): 40 to 138 s each on 16 vCPUs (AMD EPYC).", "rev-vdW-DF2 single point on a slab, with a search for lower electronic states, 3 runs (90 to 100 atoms): 27 to 306 s each on 16 vCPUs (AMD EPYC).", "r²SCAN+rVV10 single point on a slab, with a search for lower electronic states, 2 runs (90 to 100 atoms): 126 to 165 s each on 16 vCPUs (AMD EPYC).", "optB88-vdW single point on a slab, with a search for lower electronic states, 2 runs (90 to 100 atoms): 44 to 54 s each on 16 vCPUs (AMD EPYC).", "RPBE single point on a slab, with a search for lower electronic states, 2 runs (90 to 100 atoms): 29 to 58 s each on 16 vCPUs (AMD EPYC).", "rev-vdW-DF2 force constants of an adsorbate by finite differences in the DFT code, 2 runs (100 atoms): 405 to 433 s each on 16 vCPUs (AMD EPYC)."]}